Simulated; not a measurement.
{"material": "amorphous AlTaO₄ on Ge", "family": "amorphous insulators on silicon, germanium and other cubic channels", "design": {"channel": "Ge", "host": "Ta", "guest": "Al", "share": 0.5, "nitrogen": 0}, "what": "band alignment of amorphous AlTaO₄ and Ge(001), as the mean of 10 stacks", "method": "A stack is periodic, with two abrupt interfaces on Ge(001), and has no native oxide, interlayer, hydrogen or fixed charge. The insulator has just enough extra anions to take the electrons of the faces' cut bonds. The insulator was melted and quenched between the faces by the learned potential PET-MAD, with every mass set to 25 u, under restraints that keep the channel whole, its back bonds free of anions, the anions apart and the film unpolarised. Then r²SCAN relaxed it for up to about eight steps at one k-point, with the channel's inner planes held, and lined up the two sides by the potentials at their atoms. The insulator's edges are medians over 6 cells of the glass alone, which PET-MAD quenched and r²SCAN relaxed. They are from PBE0 with 1/ε∞ of exact exchange, in one snapshot of PET-MAD's zero-point and 300 K vibrations. The channel's edges are HSE06's at r²SCAN's lattice, with the valence edge raised as spin–orbit coupling raises r²SCAN's. The code is our DFT code, but for the channel's lattice and spin–orbit shift and the glass's ε∞, which are VASP's. The optical permittivity is from r²SCAN in VASP.", "check_against_measurements": {"summary": "This method failed its check, against internal photoemission from one group on 12 channels and photoemission from seven groups on silicon. Between channels, a change in the insulator's conduction edge over the channel's valence edge was 0.68 eV off (root mean square), where 0.5 was allowed and predicting no change gives 0.70. A change of insulator was 0.69 eV off for electrons, against 0.64, and 0.87 for holes, against 0.92. Without silica, both were about twice as far off as predicting no change. Against internal photoemission, the conduction edges of insulators other than silica lay 0.5 eV too low on silicon, on average, and 0.5 eV too high on germanium. Barriers for holes were 0.7 eV too high on average, and Al₂O₃'s and HfO₂'s on silicon 0.9 to 2.3 eV too high. Nine of the alloy channels weren't compared, SiGe among them. The channel's gap, which the barrier for electrons subtracts, is unchecked, as are the density, the permittivity and the bonds.", "properties": {}}, "caveats": ["The potential feels no long-range field, and it sets where the ions near the interface end up, and so the interface's dipole. Melting eight pairs again in r²SCAN moved their mean barriers by up to 0.7 eV, and the standard errors leave that out.", "A stack has a gap if r²SCAN gives it over 0.3 eV at its one k-point. The others are averaged in, and the mean is unsound if they are the majority.", "By our own rule, a cell is partly crystallised if its cations' strongest Bragg peak is over half a perfect crystal's. Glassy ones have 0.15 to 0.4 of it, and some lie between.", "The hybrid's gaps of these glasses can miss those of real films by about 2 eV either way. Silica's is 9.9 eV against a measured 8.9 (Afanas'ev and Stesmans, 2000)."], "against_photoemission": "This very pair wasn't compared. In the check's Al₂O₃ on Ge, the insulator's conduction edge over the channel's valence edge is 0.58 eV above one group's measured value, and the barrier for holes is 0.48 eV above what follows from that group's gap of the insulator. This design may miss by another amount.", "percent_of_stacks_with_a_gap": 80.0, "channel_gap_ev": 0.618, "values": {"electron_barrier_ev": 2.208, "hole_barrier_ev": 3.535, "insulator_gap_ev": 6.361, "density_g_cm3": 5.26, "optical_permittivity": 3.216}, "standard_errors_of_sampling": {"electron_barrier_ev": 0.197, "hole_barrier_ev": 0.166, "insulator_gap_ev": 0.176, "density_g_cm3": 0.087, "optical_permittivity": 0.061}, "standard_deviation_between_stacks_ev": 0.489, "with_the_glass_edges_from": {"r2scan": {"electron_barrier_ev": 1.419, "hole_barrier_ev": 2.143}, "hse06": {"electron_barrier_ev": 1.801, "hole_barrier_ev": 2.914}, "dielectric_dependent_pbe0_at_rest": {"electron_barrier_ev": 2.352, "hole_barrier_ev": 3.707}}, "partly_crystallised_but_counted_with_the_rest": {"stacks": "0 of 10", "cells_of_the_glass": "0 of 6"}, "definitions": "The barrier for holes is the channel's valence edge less the insulator's, and that for electrons is the insulator's conduction edge less the channel's. By our own rule, the glass's valence edge passes over one filled level for every 20 anions, which in oxides usually puts it 0.2 to 0.7 eV under the highest, and with nitrogen can put it further. Its conduction edge passes over up to as many empty levels that are spread over fewer than ten atoms.", "run_times": ["r²SCAN and HSE06 on the channel's crystal in our DFT code (8 atoms): 44 s on 16 vCPUs (Intel Xeon).", "melt, quench and vibrations of the glass with PET-MAD, 6 runs (108 atoms): 1,697 to 1,790 s each on 4 vCPUs (AMD EPYC).", "r²SCAN relaxation of the glass in our DFT code, 6 runs (108 atoms): 125 to 575 s each on 16 vCPUs (AMD EPYC).", "levels of the glass in our DFT code, once with HSE06 and twice with dielectric-dependent PBE0, 6 runs (108 atoms): 189 to 618 s each on 16 vCPUs (AMD EPYC, Intel Xeon).", "melt and quench of the insulator on the channel with PET-MAD, 10 runs (236 atoms): 1,163 to 2,434 s each on 16 vCPUs (AMD EPYC).", "r²SCAN relaxation of the stack in our DFT code, 10 runs (236 atoms): 237 to 800 s each on 16 vCPUs (AMD EPYC, Intel Xeon)."]}